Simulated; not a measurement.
{"formula": "RbNa4Br5", "space_group": "C2/m", "property": "refractive index and optical absorption", "method": {"name": "r²SCAN+rVV10 by independent particles, moved to HSE06's gap, without excitons, local fields, phonons or spin–orbit coupling", "program": "dft", "known_error": "In our tests on 54 crystals with direct gaps over 1.2 eV, it missed the refractive index measured below the gap by 3% on average, while Abbe numbers were about a quarter too high, and absorption near the edge was often only half the measured."}, "notes": ["The onsets rest on HSE06's gap, which is too narrow in such halides, and leave out excitons, which lower a real edge and so take back part of that error. In our tests on five, that gap lay from 1.5 eV under the measured edge of absorption to 0.3 above it.", "The remaining notes are on the crystal's structure and ground state.", "The gap of a halide in r²SCAN+rVV10 is typically 25 to 35% too narrow, by our tests."], "caution": "Some of these results are doubtful; see the notes after them.", "values": {"refractive_index_at_long_wavelengths": 1.67, "electronic_permittivity": 2.8, "refractive_index_at_589_nm": 1.7, "birefringence_at_long_wavelengths": 0.004, "birefringence_at_589_nm": 0.005, "abbe_number": 36, "onset_of_direct_absorption_at_1_per_μm_eV": 5.37, "onset_above_band_gap_eV": 0.02, "onset_of_direct_absorption_at_10_per_μm_eV": 6.13, "direct_absorption_at_589_nm_per_μm": 0, "efficiency_of_an_ideal_solar_cell_0.5_μm_thick_by_direct_absorption_percent": 0.0}, "structure": {"cell": {"a": 14.291, "b": 4.273, "c": 10.713, "beta": 119.5}, "sites": [["Rb", "2a", 0, 0, 0], ["Na", "4i", 0.2007, 0, 0.7861], ["Na", "4i", 0.4052, 0, 0.5987], ["Br", "2c", 0, 0, 0.5], ["Br", "4i", 0.2076, 0, 0.3204], ["Br", "4i", 0.3869, 0, 0.1187]], "relaxed_in": "r²SCAN+rVV10", "starting_structure": "a calculated one from the Alexandria database"}, "ground_state": {"method": "r²SCAN+rVV10", "program": "dft", "energy_above_hull_meV_per_atom": 29, "magnetic_order": "none"}, "notes_on_the_results": {"notes": ["Every transition is moved up by 0.55 eV, which makes the least direct gap 5.35 eV, as in HSE06. That is also its band gap.", "The transition across r²SCAN+rVV10's least direct gap, at Γ, is allowed: its Kane energy 2|p|²/m is 5.40 eV, as a mean over polarisations. That is summed over the 2 transitions within about 0.03 eV of the lowest. Another strong transition lies only 0.03 eV higher, and isn't counted.", "The polarisations' onsets lie close together: their spread, from where one reaches 1 per μm to where all do, is 0.03 eV.", "Up to 12 eV, the mean ε₂, smoothed by 0.1 eV, has peaks of 4.8 at 8.0 eV and 4.4 at 10.5 eV.", "Spin–orbit coupling, which is left out, narrows the least direct gap by 0.18 eV, and may move the onsets by as much."]}, "run_times": {"this_property": ["HSE06 single point with band energies (10 atoms, 24 k-points, bands at 3 k-points): 5 s on 16 vCPUs (AMD EPYC).", "r²SCAN+rVV10 single point with independent-particle optics (10 atoms, 81 k-points, 91 bands, k·p interpolation between the k-points): 75 s on 4 vCPUs (Intel Xeon).", "r²SCAN+rVV10 single point with independent-particle optics (10 atoms, 81 k-points, 1 k-point for the optics, 29 empty bands): 19 s on 4 vCPUs (AMD EPYC).", "Together these used 7.6 vCPU-minutes."]}}